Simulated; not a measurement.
{"formula": "Ba3Lu2WO9", "space_group": "P-3m1", "property": "refractive index and optical absorption", "method": {"name": "r²SCAN by independent particles, moved to HSE06's gap, without excitons, local fields, phonons or spin–orbit coupling", "program": "dft", "known_error": "In our tests on 54 crystals with direct gaps over 1.2 eV, it missed the refractive index measured below the gap by 3% on average, while Abbe numbers were about a quarter too high, and absorption near the edge was often only half the measured."}, "notes": ["If p, d or f levels of W form a band edge, spin–orbit coupling mixes them, which can brighten a weak or forbidden transition, though not one that parity forbids, and can shrink the spread between polarisations.", "r²SCAN puts lutetium's filled 4f level too high, so it may form the valence top here or mix into it, where a real crystal's doesn't.", "The onsets share the error of HSE06's gap. In our tests on 25 oxides of early transition metals to which it gave 2 to 4 eV, HSE06 missed the measured gap, mostly an edge of absorption, by 0.4 eV on average, and was usually too wide.", "The remaining notes are on the crystal's structure and ground state.", "The gap in r²SCAN is typically 20 to 30% too narrow, by our tests.", "With spin–orbit coupling a gap in r²SCAN is usually too narrow, so it needn't be nearer the real one than the gap without."], "caution": "Some of these results are doubtful; see the notes after them.", "values": {"refractive_index_at_long_wavelengths": 2.05, "electronic_permittivity": 4.22, "refractive_index_at_589_nm": 2.1, "refractive_index_at_589_nm_by_polarisation": {"across c": 2.1, "along c": 2.11}, "birefringence_at_long_wavelengths": 0.003, "birefringence_at_589_nm": 0.004, "abbe_number": 29, "onset_of_direct_absorption_at_1_per_μm_eV": 3.99, "onset_above_band_gap_eV": 0.15, "onset_of_direct_absorption_at_10_per_μm_eV": 4.72, "direct_absorption_at_589_nm_per_μm": 0, "efficiency_of_an_ideal_solar_cell_0.5_μm_thick_by_direct_absorption_percent": 0.0}, "structure": {"cell": {"a": 5.965, "c": 7.3}, "sites": [["Ba", "1a", 0, 0, 0], ["Ba", "2d", "1/3", "2/3", 0.3176], ["Lu", "2d", "1/3", "2/3", 0.8326], ["W", "1b", 0, 0, 0.5], ["O", "3e", 0.5, 0, 0], ["O", "6i", 0.1533, 0.8467, 0.6509]], "relaxed_in": "r²SCAN", "starting_structure": "a guess, made by putting other elements into another crystal's structure, and relaxing or resizing it with learned potentials"}, "ground_state": {"method": "r²SCAN", "program": "dft", "energy_above_hull_meV_per_atom": 0, "magnetic_order": "none"}, "notes_on_the_results": {"notes": ["Every transition is moved up by 1.21 eV, which makes the least direct gap 3.84 eV, as in HSE06. That is also its band gap.", "The transition across r²SCAN's least direct gap, at Γ, is weak: its Kane energy 2|p|²/m is 0.09 eV, as a mean over polarisations (0.14 across c and 0.00 along c). That is summed over the 2 transitions within about 0.03 eV of the lowest. The first transition at that point whose mean Kane energy is 1 eV or more lies 1.17 eV higher.", "Some polarisation reaches 1 per μm at 3.98 eV, and at 4.06 eV all of them do, a spread of 0.08 eV. By axis, it is first reached at 3.98 eV across c and 4.06 eV along c.", "Up to 11 eV, the mean ε₂, smoothed by 0.1 eV, has peaks of 2.9 at 5.4 eV, 5.2 at 6.3 eV, 5.3 at 8.6 eV and 5.1 at 9.7 eV.", "Spin–orbit coupling, which is left out, narrows the least direct gap by 0.13 eV, and may move the onsets by as much."]}, "run_times": {"this_property": ["HSE06 single point with band energies (15 atoms, 4×4×4 k-mesh, bands at 1 k-point): 43 s on 16 vCPUs (Intel Xeon).", "r²SCAN single point with independent-particle optics (15 atoms, 100 k-points, 152 bands, k·p interpolation between the k-points): 1.8 min on 4 vCPUs (Intel Xeon).", "r²SCAN single point with independent-particle optics (15 atoms, 100 k-points, 1 k-point for the optics, 55 empty bands): 25 s on 4 vCPUs (Intel Xeon).", "Together these used 20 vCPU-minutes."]}}